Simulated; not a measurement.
{"formula": "BN", "space_group": "F-43m", "property": "a dopant's or impurity's charge states, levels and formation energy", "of": {"defect": "Ba on B's site"}, "series": ["Guests on B's site in BN (F-43m)", "Ba on B's site in different crystals"], "results": {"r²SCAN": {"method": {"name": "r²SCAN supercell at one k-point, searched from several starting structures in PBEsol, corrected for its size, and set against HSE06's band edges, with the energies of the states that are stable or nearly so from a larger supercell of 280 atoms", "program": "VASP 6.6.1 for the supercells and the alignment of the band edges, and our DFT code for the host's permittivities, gap in HSE06 and competing phases, with our own scripts for the search, the relaxations and the size correction", "known_error": "As it's run here, 23 levels of single acceptors were 0.20 eV from measured ones on average, or 48% of their mean depth, and mostly too deep. It gave no value for 1 more, which may be the harder ones. The tests of the method as it's run here weren't blind: the calculation, and our rules for which values count, were refined after results on those cases had been seen, though nothing was fitted to them. With earlier builds and no larger supercell, a blind test missed our pass mark on 15 acceptors, whose depths were 0.20 eV from measured ones on average (75% of the mean depth), and mostly too large. Formation energies were checked only for 8 interstitial 3d metals in Si, and were 0.43 eV (16%) from measured ones on average, and mostly too low.", "formation_energies": "They are VASP's, all lowered by 0.18 eV, which is our DFT code's difference from it on single points at a charge of −1, each with its own elements. That is because VASP's PAW files here are lighter."}, "values": {"host_band_gap_in_HSE06_eV": 5.79, "stable_charges": null, "transition_levels": [{"charges": "0/-1", "above_valence_band_eV": null, "below_conduction_band_eV": null}], "formation_energy_with_fermi_level_at_valence_band_top_eV": {"0": null, "-1": 21.96}, "formation_energy_with_fermi_level_in_mid_gap_eV": 19.07, "growth_for_these_energies": {"favours_the_defect": "most", "chemical_potentials_from_elements_at_0_K_eV": {"Ba": -1.2, "B": -1.6}, "in_equilibrium_with": ["N₂ gas at 1000 K and 1 bar", "solid Ba₃B₂N₄ from the Materials Project"]}}, "bader_charges": {"method": "Bader's partition of r²SCAN's density in our DFT code, on VASP's structures and spins, in units of e. They are usually much smaller than formal charges.", "by_the_cell's_charge": {"+3": {"guest": 1.53, "atom_that_it_replaces": 2.26, "nearest_neighbours": [{"element": "N", "count": 4, "mean_charge": -1.71, "in_the_perfect_crystal": -2.26}]}, "+2": {"guest": 1.61, "atom_that_it_replaces": 2.26, "nearest_neighbours": [{"element": "N", "count": 4, "mean_charge": -1.85, "in_the_perfect_crystal": -2.26}]}, "+1": {"guest": 1.57, "atom_that_it_replaces": 2.26, "nearest_neighbours": [{"element": "N", "count": 4, "mean_charge": -1.98, "in_the_perfect_crystal": -2.26}]}, "−1": {"guest": 1.26, "atom_that_it_replaces": 2.26, "nearest_neighbours": [{"element": "N", "count": 4, "mean_charge": -2.26, "in_the_perfect_crystal": -2.26}]}}}, "second_code": {"method": "Our DFT code repeated the stable states in r²SCAN as single points on VASP's structures and spins, with its own PAW files and its own energies of the elements. It then searched each for a lower electronic state, with the spin free and the atoms held. The structures, the band edges, any change in a larger supercell and any hydrogen-like estimate are taken from the first calculation, so those aren't checked.", "formation_energy_from_the_elements_in_mid_gap": {"VASP_eV": 19.65, "dft_eV": 19.46, "difference_as_percent": -0.9}, "search_by_charge": {"+3": "It found no state more than 0.05 eV lower.", "+2": "It found no state more than 0.05 eV lower.", "+1": "It found no state more than 0.05 eV lower.", "−1": "It found no state more than 0.05 eV lower."}}}, "HSE06": {"method": {"name": "HSE06 supercell at one k-point, with the atoms relaxed from where r²SCAN left them after a search in PBEsol, and also from where the other hybrid did, and corrected for its size, with r²SCAN's changes of energy in a larger supercell of 280 atoms", "program": "Our DFT code, after the semilocal runs in VASP 6.6.1, with our own scripts for the search, the relaxations and the size correction", "known_error": "As it's run here, 22 levels of single acceptors were 0.12 eV from measured ones on average, or 29% of their mean depth. It gave no value for 2 more, which may be the harder ones. The tests of the method as it's run here weren't blind: the calculation, and our rules for which values count, were refined after results on those cases had been seen, though nothing was fitted to them."}, "values": {"host_band_gap_eV": 5.79, "stable_charges": null, "transition_levels": [{"charges": "+1/-1", "above_valence_band_eV": null, "below_conduction_band_eV": null}]}}, "DD-RSH-CAM": {"method": {"name": "DD-RSH-CAM supercell at one k-point, with the atoms relaxed from where r²SCAN left them after a search in PBEsol, and also from where the other hybrid did, and corrected for its size, with r²SCAN's changes of energy in a larger supercell of 280 atoms", "program": "Our DFT code, after the semilocal runs in VASP 6.6.1, with our own scripts for the search, the relaxations and the size correction", "known_error": "As it's run here, 20 levels of single acceptors were 0.53 eV from measured ones on average, or 122% of their mean depth, and mostly too deep. We count that as a miss. It gave no value for 4 more, which may be the harder ones. The tests of the method as it's run here weren't blind: the calculation, and our rules for which values count, were refined after results on those cases had been seen, though nothing was fitted to them."}, "values": {"host_band_gap_eV": 6.54, "stable_charges": null, "transition_levels": [{"charges": "+2/+1", "above_valence_band_eV": null, "below_conduction_band_eV": null}, {"charges": "+1/-1", "above_valence_band_eV": null, "below_conduction_band_eV": null}]}}}, "agreement": "No functional gave this defect settled charges or levels, so there are none to compare. At a charge of +3 their spins differ, with a net moment of 2 μB in r²SCAN, 2 μB in HSE06 and 4 μB in DD-RSH-CAM.", "formation_energy_from_the_elements_in_mid_gap": {"about": "The guest comes from its element at 0 K, and any atom that it replaces returns to its own, so no compound limits their chemical potentials. The Fermi level is in the middle of HSE06's gap, and each method has its own lowest charge there. The elements have r²SCAN's structures and magnetic orders in each method, but for weak moments and moves worth under 0.05 eV, and any change that r²SCAN found in a larger supercell is added in each, except as the notes on HSE06 say. Unless it's noted otherwise, the r²SCAN and rev-vdW-DF2 values are VASP's, shifted by our DFT code's difference from it on single points in r²SCAN. The HSE06 value comes from the same code and supercells as its levels, with no dispersion forces. The rev-vdW-DF2 value comes from single points in VASP on r²SCAN's structures and spins, at each charge within 0.5 eV of the lowest in r²SCAN. HSE06's and rev-vdW-DF2's formation energies haven't been checked against measurements.", "r²SCAN": {"program": "VASP, shifted towards our DFT code", "charge": -1, "energy_eV": 19.46}, "HSE06": {"program": "our DFT code", "charge": -1, "energy_eV": 19.09, "by_charge_with_fermi_level_at_valence_band_top_eV": {"−1": 21.99}}, "rev-vdW-DF2": {"program": "VASP, shifted towards our DFT code", "charge": -1, "energy_eV": 18.6}, "agreement": {"on_the_sign": "they agree", "spread_eV": 0.86, "spread_as_percent_of_the_mean_size": 5}}, "explaining_quantities": {"about": "These are for the first supercell, and the charges that came out stable, except those whose energy is only an estimate. Each functional relaxes from the last one's structure, and stops once it's predicted to gain under 8 meV more (16 in r²SCAN, after its first step), so distances may be a few hundredths of an Å off its own minimum, or still the last one's. One k-point can split bonds that should be equal, by as much as 6% for a soft centre in a narrow gap, and so a splitting of that size doesn't show a real distortion. A guest's move off its site may be false too. Orbitals are Kohn–Sham ones at the supercell's one k-point, which misses the band edges, and count from that functional's own valence-band top with no correction for the cell's charge, so they aren't transition levels. The nearest atoms needn't all be bonded.", "host_band_edges_on_r²SCAN's_structure_with_the_mean_potentials_aligned": {"r²SCAN": {"valence_band_top_eV": 0.0, "conduction_band_bottom_eV": 4.98}, "HSE06": {"valence_band_top_eV": -0.7, "conduction_band_bottom_eV": 5.09}}, "host_static_permittivity_in_r²SCAN_principal_values": [6.9, 6.9, 6.9], "r²SCAN": {"moments_and_shares": "within VASP's atomic spheres", "nearest_atoms_of_the_replaced_atom_Å": {"N": [1.56, 1.56, 1.56, 1.56]}, "by_charge": {"+3": {"is_settled": false, "nearest_atoms_Å": {"N": [2.08, 2.09, 2.09, 2.1]}, "guest_off_its_site_Å": 0.03, "largest_move_of_a_host_atom_Å": 0.55, "the_cell's_moment_μB": 2, "moment_on_the_guest_μB": 0.17, "highest_filled_orbital": {"eV": -0.36, "percent_on_the_guest": 0}, "lowest_empty_orbital": {"eV": 0.87, "percent_on_the_guest": 19}}, "+2": {"is_settled": false, "nearest_atoms_Å": {"N": [1.92, 1.97, 2.13, 2.16]}, "guest_off_its_site_Å": 0.33, "largest_move_of_a_host_atom_Å": 0.6, "the_cell's_moment_μB": 1, "moment_on_the_guest_μB": 0.09, "highest_filled_orbital": {"eV": 0.32, "percent_on_the_guest": 16}, "lowest_empty_orbital": {"eV": 1.01, "percent_on_the_guest": 16}}, "+1": {"is_settled": false, "nearest_atoms_Å": {"N": [1.9, 2.07, 2.07, 2.08]}, "guest_off_its_site_Å": 0.34, "largest_move_of_a_host_atom_Å": 0.68, "the_cell's_moment_μB": 0, "highest_filled_orbital": {"eV": 0.42, "percent_on_the_guest": 16}, "lowest_empty_orbital": {"eV": 2.28, "percent_on_the_guest": 26}}, "-1": {"is_settled": false, "nearest_atoms_Å": {"N": [2.07, 2.08, 2.09, 2.1]}, "guest_off_its_site_Å": 0.02, "largest_move_of_a_host_atom_Å": 0.53, "the_cell's_moment_μB": 0, "highest_filled_orbital": {"eV": 2.02, "percent_on_the_guest": 19}, "lowest_empty_orbital": {"eV": 5.85, "percent_on_the_guest": 2}}}}, "HSE06": {"moments_and_shares": "Hirshfeld's and Voronoi's, in our DFT code", "nearest_atoms_of_the_replaced_atom_Å": {"N": [1.56, 1.56, 1.56, 1.56]}, "by_charge": {"+3": {"is_settled": false, "nearest_atoms_Å": {"N": [2.07, 2.08, 2.09, 2.09]}, "guest_off_its_site_Å": 0.03, "largest_move_of_a_host_atom_Å": 0.54, "the_cell's_moment_μB": 2, "moment_on_the_guest_μB": 0.27, "highest_filled_orbital": {"eV": -0.39, "percent_on_the_guest": 0}, "lowest_empty_orbital": {"eV": 1.65, "percent_on_the_guest": 15}}, "+1": {"is_settled": false, "nearest_atoms_Å": {"N": [1.88, 2.06, 2.07, 2.08]}, "guest_off_its_site_Å": 0.36, "largest_move_of_a_host_atom_Å": 0.67, "the_cell's_moment_μB": 0, "highest_filled_orbital": {"eV": 0.4, "percent_on_the_guest": 13}, "lowest_empty_orbital": {"eV": 3.17, "percent_on_the_guest": 23}}, "-1": {"is_settled": false, "nearest_atoms_Å": {"N": [2.08, 2.08, 2.09, 2.1]}, "guest_off_its_site_Å": 0.02, "largest_move_of_a_host_atom_Å": 0.53, "the_cell's_moment_μB": 0, "highest_filled_orbital": {"eV": 1.98, "percent_on_the_guest": 17}, "lowest_empty_orbital": {"eV": 6.68, "percent_on_the_guest": 1}}}}, "DD-RSH-CAM": {"moments_and_shares": "Hirshfeld's and Voronoi's, in our DFT code", "nearest_atoms_of_the_replaced_atom_Å": {"N": [1.56, 1.56, 1.56, 1.56]}, "by_charge": {"+3": {"is_settled": false, "nearest_atoms_Å": {"N": [2.08, 2.08, 2.08, 2.08]}, "guest_off_its_site_Å": 0.01, "largest_move_of_a_host_atom_Å": 0.52, "the_cell's_moment_μB": 4, "moment_on_the_guest_μB": 0.55, "highest_filled_orbital": {"eV": -0.4, "percent_on_the_guest": 0}, "lowest_empty_orbital": {"eV": 2.69, "percent_on_the_guest": 16}}, "+2": {"is_settled": false, "nearest_atoms_Å": {"N": [2.05, 2.06, 2.1, 2.1]}, "guest_off_its_site_Å": 0.14, "largest_move_of_a_host_atom_Å": 0.57, "the_cell's_moment_μB": 1, "moment_on_the_guest_μB": 0.13, "highest_filled_orbital": {"eV": 0.74, "percent_on_the_guest": 14}, "lowest_empty_orbital": {"eV": 3.21, "percent_on_the_guest": 15}}, "+1": {"is_settled": false, "nearest_atoms_Å": {"N": [1.87, 2.06, 2.07, 2.08]}, "guest_off_its_site_Å": 0.36, "largest_move_of_a_host_atom_Å": 0.67, "the_cell's_moment_μB": 0, "highest_filled_orbital": {"eV": 0.4, "percent_on_the_guest": 13}, "lowest_empty_orbital": {"eV": 3.99, "percent_on_the_guest": 24}}, "-1": {"is_settled": false, "nearest_atoms_Å": {"N": [2.08, 2.08, 2.09, 2.1]}, "guest_off_its_site_Å": 0.02, "largest_move_of_a_host_atom_Å": 0.53, "the_cell's_moment_μB": 0, "highest_filled_orbital": {"eV": 1.95, "percent_on_the_guest": 17}, "lowest_empty_orbital": {"eV": 7.46, "percent_on_the_guest": 1}}}}}, "structure": {"host": {"relaxed_in": "r²SCAN", "relaxed_by": "our DFT code", "cell": {"a": 3.61}, "sites": [["B", "4a", 0, 0, 0], ["N", "4c", 0.25, 0.25, 0.25]], "starting_structure": "a measured one from the Crystallography Open Database"}, "defect_in_r²SCAN": {"supercell_vectors_Å": [[-7.219, 0.0, 7.219], [0.0, 7.219, 7.219], [-7.219, 7.219, 0.0]], "the_16_nearest_atoms_from_the_guest_by_charge_Å": {"+3, not settled": [["N", -1.21, -1.23, 1.16], ["N", 1.23, 1.21, 1.18], ["N", -1.21, 1.18, -1.24], ["N", 1.19, -1.22, -1.23], ["B", 0.01, 1.89, 1.86], ["B", -1.9, -0.02, 1.86], ["B", 1.9, 0.0, 1.86], ["B", -1.89, 1.88, -0.03], ["B", -0.01, -1.91, 1.86], ["B", 1.89, -1.9, -0.03], ["B", 1.9, 1.89, -0.02], ["B", 0.0, 1.88, -1.92], ["B", 1.89, -0.02, -1.92], ["B", -1.89, -0.01, -1.92], ["B", -1.9, -1.91, -0.03], ["B", 0.0, -1.9, -1.92]], "+2, not settled": [["N", 1.24, 1.21, 0.85], ["N", -1.29, -1.29, 0.76], ["N", -1.18, 1.01, -1.46], ["N", 1.04, -1.19, -1.47], ["B", -0.01, 1.88, 1.59], ["B", 1.89, -0.03, 1.59], ["B", -1.97, -0.1, 1.55], ["B", -0.09, -1.98, 1.55], ["B", -1.92, 1.78, -0.35], ["B", 1.8, -1.93, -0.34], ["B", 1.88, 1.87, -0.32], ["N", -0.94, 0.83, 2.38], ["N", 0.84, -0.95, 2.38], ["B", -0.07, 1.77, -2.18], ["B", -1.97, -1.98, -0.35], ["B", 1.8, -0.07, -2.19]], "+1, not settled": [["N", 1.11, 1.1, 1.08], ["N", -1.34, -1.35, 0.82], ["N", -1.34, 0.84, -1.35], ["N", 0.84, -1.34, -1.35], ["B", -0.13, 1.75, 1.74], ["B", 1.76, -0.14, 1.74], ["B", 1.75, 1.75, -0.15], ["B", -2.06, -0.23, 1.63], ["B", -0.23, -2.06, 1.63], ["B", -2.05, 1.64, -0.24], ["B", 1.64, -2.06, -0.24], ["B", -0.23, 1.64, -2.07], ["B", 1.64, -0.24, -2.07], ["N", -1.06, 0.71, 2.5], ["N", 0.72, -1.07, 2.5], ["N", -1.07, 2.51, 0.7]], "-1, not settled": [["N", 1.21, 1.2, 1.18], ["N", -1.2, -1.21, 1.18], ["N", -1.2, 1.19, -1.23], ["N", 1.21, -1.21, -1.23], ["B", 0.07, 1.86, 1.85], ["B", -1.86, -0.07, 1.85], ["B", 1.87, 0.06, 1.85], ["B", -1.86, 1.86, -0.09], ["B", -0.06, -1.88, 1.85], ["B", 1.87, 1.86, 0.04], ["B", -1.86, -1.87, 0.04], ["B", -0.06, 1.86, -1.88], ["B", 1.87, -1.88, -0.09], ["B", -1.86, 0.06, -1.89], ["B", 1.87, -0.07, -1.89], ["B", 0.07, -1.87, -1.89]]}}}, "notes": {"on all the methods": ["Charges from +3 to −1 were calculated, in a supercell of 128 atoms whose images lie 10.2 Å apart. There, at one mean-value k-point, away from Γ, VASP relaxed 67 defect structures with PBEsol, and then, with r²SCAN, the best at each charge that the defect held. A relaxation stops, often at its first step in the second functional, once it is predicted to gain under 4 meV more in the first or 8 meV in the second (16 after its first step), and that gain is counted. One that runs out of steps may have up to 50 meV left. The size correction (after Kumagai and Oba) uses a static permittivity of 6.9. Of the structures in PBEsol, 52 began from random distortions, at charges of +3, +2, +1, 0 and −1. Where PBEsol left other forms near the best there, the lowest few were relaxed in r²SCAN too. That stage found no clearly lower state that is counted.", "This Ba has no valence electron left to give once the defect's charge is −1, so at +1 the further holes are on the host's atoms.", "At a charge of +1 and −1 the larger supercell changed the energy by far more than is usual, so the two cells may have relaxed to different structures, and the energies and levels there are less sure.", "Only the nearest neighbours are listed, so longer bonds may be left out.", "Every value leaves out spin–orbit coupling, which in r²SCAN hardly changes the host's gap.", "The host was relaxed with its symmetry kept. On a coarser k-mesh that both codes took, VASP's gap with the supercell's PAW files differs from our DFT code's in HSE06 by −0.008 eV (−0.1%), and in DD-RSH-CAM by −0.005 eV (−0.1%).", "DD-RSH-CAM's share of exact exchange comes from the electronic permittivity in r²SCAN, and wasn't made self-consistent. Fitted to the screening in the random-phase approximation on r²SCAN's bands, its inverse range is 1.65 Å⁻¹.", "The search can still miss a lower structure. In 91 settled defects of a random sample, twelve further random starting structures at each charge that they held lowered the least energy at some Fermi level by over 0.1 eV in 11, in r²SCAN's first supercell. The median of those falls was 0.4 eV (17% of the gap), and the largest 1.9 eV. Counting unstable charges too, 27 of 424 states fell by over 0.1 eV. This record's values include no such further random structures.", "To scale any error here, 0.1 eV is 1.7% of this crystal's gap in HSE06. The tests and other runs of ours that the methods' notes cite mostly used earlier builds of the programs."], "on r²SCAN": ["Aligned by the mean electrostatic potential, HSE06's valence-band top lies 0.70 eV below r²SCAN's, and its conduction-band bottom 0.11 eV above r²SCAN's, whose gap is 4.98 eV with the supercell's settings. Unless it is said below, a deep level stays put while those edges move, so its depth changes by that edge's shift.", "With r²SCAN, VASP also relaxed the states that are stable or nearly so in a larger supercell, of 280 atoms whose images lie 13.0 Å apart, and corrected them likewise. That changed their energies by −0.70 eV at +3, −0.35 eV at +2, −0.52 eV at +1 and −1.16 eV at −1. The results include those changes, while the structures are the first cell's. Any other charge takes the change of the nearest one that was repeated. Counting from the valence-band top, the first cell alone gave (+2/+1) at 0.52 eV; (+1/−1) unsettled at 2.77 eV. Not all of that is settled. A still larger cell might move (+3/+2), (+2/+1) and the formation energy by up to as much again, either way. For the charge +3 the larger cell seems to have fallen into a lower form. Relaxed again in r²SCAN from HSE06's structure, the first cell reaches a like one, 0.14 eV below its earlier state. So at that charge r²SCAN's structure, orbitals and any capture are that form's, as are any single points on it, while its energy is still the larger cell's.", "The level (0/−1) isn't settled: at a charge of 0, the search for a trapped hole found, as its lowest, one that has at most a quarter of its orbital on any one atom, and whose depth this method can't give. Such a carrier can still be a small polaron that one atom shares with its neighbours. By r²SCAN or r²SCAN+rVV10, with the self-interaction taken out, most that we examined had over two thirds of their orbital on seven atoms. Whatever that state's energy, the charges +1 and −1 cross 2.45 eV above the valence-band top and 3.34 eV below the conduction-band bottom, so the acceptor level is at least that deep.", "At a charge of −1, it has 4 N at 2.07 to 2.10 Å, where B had 4 N at 1.56 Å. At a charge of +1, it has 4 N at 1.90 to 2.08 Å, where B had 4 N at 1.56 Å, and lies 0.3 Å off the site. At a charge of +2, with one unpaired electron and 51% of the atoms' spin on two N, it has 4 N at 1.92 to 2.16 Å, where B had 4 N at 1.56 Å, and lies 0.3 Å off the site. At a charge of +3, with two unpaired electrons and 68% of the atoms' spin on four N, it has 4 N at 2.09 Å, where B had 4 N at 1.56 Å.", "These further numbers aren't settled. A state at a charge of 0 isn't counted, since a carrier might trap itself more deeply. If it is counted, then by r²SCAN's own states, at +3, +2, +1, 0 and −1, (+1/0) lies 2.07 eV above the valence-band top, and (0/−1) lies 2.82 eV above the valence-band top. At a charge of 0 the search for a trapped hole found one that is bound by 3.19 eV, but only 25% of it lies on its leading atom. The distortion that traps the hole costs 0.73 eV, so that its light would peak at 1.88 eV.", "At a charge of +3 the last hole lies on the host, is repelled by the defect, and is bound by less than the valence-band top moves from r²SCAN to HSE06, so that charge isn't counted. Whether a charge more positive than 0 is stable isn't known, since that turns on an energy that this method can't give.", "These numbers aren't settled, and are only for information. The charges that came out stable are +3, +2, +1 and −1. With the Fermi level at the valence-band top, the formation energy came out at 16.45 eV at a charge of +3, 16.70 eV at +2, 17.06 eV at +1 and 21.71 eV or less at 0. A bound isn't a run's energy, but that of the next charge with a weakly bound carrier added. Counted from the valence-band top, the runs put the level (+3/+2) at 0.25 eV, the level (+2/+1) at 0.36 eV and the level (+1/−1) at 2.45 eV.", "N₂ is taken as no richer than at 1000 K and 1 bar, and all else is at 0 K.", "The supercell's shape and volume were held, and the strain around this Ba reaches its images, so the formation energies may be too high or too low.", "HSE06 often makes so wide a gap too narrow, by a few tenths of an eV or, in the widest, by over 2 eV, so levels may lie further from one edge or both than is given, and one just inside the true gap may be missed. The edges' error also passes into the formation energies of charged states, and of those with a shallow or localised carrier.", "The chemical potentials rest on energies at 0 K in r²SCAN, by our DFT code, of the elements, the host and any competing phases, each relaxed within its symmetry and searched for lower magnetic states in small cells. Those phases were picked from lists of known and predicted crystals by earlier calculations and learned potentials' estimates, so one may have been missed. Unmeasured cells that seem to be only the host with a little of the guest weren't counted."], "on HSE06": ["Our DFT code then relaxed the perfect cell and seven of the defect's structures in HSE06, on the same lattice. The perfect cell's atoms hardly moved. The valence-band top is the perfect cell's highest level, moved by HSE06's step from its k-point to the true top, and the gap of 5.8 eV is HSE06's by our DFT code.", "A charge of +3 isn't counted, since in r²SCAN the last carrier at +3 lies on the host, and is repelled by the defect.", "At each structure's end our DFT code searched for a lower electronic state, with the net spin free. The atoms were held in that search, so it can miss a state that is lower only once they have moved. For the states that count it found none more than 0.03 eV lower.", "At a charge of +3 the defect was also relaxed from the structure and spin that it has in DD-RSH-CAM, which gave no clearly lower state that it holds tightly. At a charge of +2 the defect was also relaxed from the structure and spin that it has in DD-RSH-CAM, which gave the state that counts, whose gain on relaxing is from there.", "With r²SCAN, VASP also relaxed the states that are stable or nearly so in a larger supercell, of 280 atoms whose images lie 13.0 Å apart, and corrected them likewise. That changed their energies by −0.70 eV at +3, −0.35 eV at +2, −0.52 eV at +1 and −1.16 eV at −1. HSE06 wasn't run in that cell, and its energies at those charges are given the same changes. A still larger cell might move a level by up to as much again, either way. Any other charge takes the change of the nearest one that was repeated. An exception is a charge of +3, where HSE06's energy is changed by −0.56 eV instead. There the larger cell seems to have fallen into a lower form that HSE06's cell already has, and whose gain would otherwise count twice. Relaxed in r²SCAN from HSE06's structure, and corrected likewise, the first cell too ends below its earlier energy, by at least the part that is left out.", "As the Fermi level rises through the gap, the defect's charge seems to go from +3 to +1, then −1. (+3/+1) isn't settled, and came out 0.11 eV above the valence-band top and 5.68 eV below the conduction-band bottom. It takes more than one electron at once, but there the charge +2 lies 0.00 eV higher, so near that a negative U isn't shown. (+1/−1) isn't settled: at a charge of 0, the search for a trapped hole found, as its lowest, one that has at most a quarter of its orbital on any one atom, and whose depth this method can't give. Such a carrier can still be a small polaron that one atom shares with its neighbours. By r²SCAN or r²SCAN+rVV10, with the self-interaction taken out, most that we examined had over two thirds of their orbital on seven atoms. Whatever that state's energy, the charges +1 and −1 cross 2.13 eV above the valence-band top and 3.66 eV below the conduction-band bottom, so the acceptor level is at least that deep. The charge of +1 may not be stable at all, since the state at a charge of 0 may lie lower.", "Counting from the valence-band top, the study from r²SCAN's energies, in the same gap, has (+3/+2) at 0.25 eV; (+2/+1) at 0.36 eV; (+1/−1) unsettled at 2.45 eV. Not all of that study's levels are settled.", "At a charge of −1, it has 4 N at 2.09 Å, where B had 4 N at 1.56 Å. At a charge of +1, it has 4 N at 1.88 to 2.08 Å, where B had 4 N at 1.56 Å, and lies 0.4 Å off the site. At a charge of +3, with two unpaired electrons and 73% of the atoms' spin on four N and one Ba, it has 4 N at 2.08 Å, where B had 4 N at 1.56 Å.", "The defect's own relaxation in HSE06 gained 0.21 eV at +3, 0.02 eV at +2, 0.02 eV at +1 and 0.01 eV at −1.", "That near the valence-band top, and at so high a charge, (+3/+1) may not lie in the gap at all, given the error of the correction for the cell's size.", "These further numbers aren't settled. A state at a charge of 0 isn't counted, since a carrier is held only weakly or loosely, and a distortion that wasn't calculated might trap it. If it is counted, then by HSE06's own states, at +3, +2, +1, 0 and −1, (+1/0) lies 1.78 eV above the valence-band top, and (0/−1) lies 2.47 eV above the valence-band top.", "HSE06 often makes so wide a gap too narrow, by a few tenths of an eV or, in the widest, by over 2 eV, so levels may lie further from one edge or both than is given, and one just inside the true gap may be missed.", "The search can miss holes that are trapped on separate anions, and the hybrid was given a further start for them only where its notes say so, on one choice of atoms. So a state with several holes may lie lower than any here, by some tenths of an eV or more, which would move or add levels on the valence band's side."], "on DD-RSH-CAM": ["Our DFT code then relaxed the perfect cell and seven of the defect's structures in DD-RSH-CAM, on the same lattice. The perfect cell's atoms hardly moved. The valence-band top is the perfect cell's highest level, moved by DD-RSH-CAM's step from its k-point to the true top, and the gap of 6.5 eV is DD-RSH-CAM's by our DFT code. DD-RSH-CAM's share of exact exchange falls from 100% at short range to 22% at long range, which is the inverse of the crystal's electronic permittivity, and is half way between at 0.3 Å.", "A charge of +3 isn't counted, since in r²SCAN the last carrier at +3 lies on the host, and is repelled by the defect.", "At each structure's end our DFT code searched for a lower electronic state, with the net spin free. The atoms were held in that search, so it can miss a state that is lower only once they have moved. At a charge of +3 the state that counts is that search's, with four unpaired electrons, and lies 0.05 eV below the state with two unpaired electrons from which the search began, which is part of its gain on relaxing.", "At a charge of +3 the defect was also relaxed from the structure and spin that it has in HSE06, which gave no clearly lower state that it holds tightly. At a charge of +2 the defect was also relaxed from the structure and spin that it has in HSE06, which gave no clearly lower state that it holds tightly.", "With r²SCAN, VASP also relaxed the states that are stable or nearly so in a larger supercell, of 280 atoms whose images lie 13.0 Å apart, and corrected them likewise. That changed their energies by −0.70 eV at +3, −0.35 eV at +2, −0.52 eV at +1 and −1.16 eV at −1. DD-RSH-CAM wasn't run in that cell, and its energies at those charges are given the same changes. A still larger cell might move a level by up to as much again, either way. Any other charge takes the change of the nearest one that was repeated.", "As the Fermi level rises through the gap, the defect's charge seems to go from +3 to +2, then +1, then −1. (+3/+2) isn't settled, and came out 0.88 eV above the valence-band top and 5.66 eV below the conduction-band bottom. (+2/+1) isn't settled, and came out 0.88 eV above the valence-band top and 5.66 eV below the conduction-band bottom. (+1/−1) isn't settled: at a charge of 0, the search for a trapped hole found, as its lowest, one that has at most a quarter of its orbital on any one atom, and whose depth this method can't give. Such a carrier can still be a small polaron that one atom shares with its neighbours. By r²SCAN or r²SCAN+rVV10, with the self-interaction taken out, most that we examined had over two thirds of their orbital on seven atoms. Whatever that state's energy, the charges +1 and −1 cross 2.50 eV above the valence-band top and 4.04 eV below the conduction-band bottom, so the acceptor level is at least that deep. The charge of +1 may not be stable at all, since the state at a charge of 0 may lie lower.", "Counting from the valence-band top, the study from r²SCAN's energies, in HSE06's gap of 5.8 eV, has (+3/+2) at 0.25 eV; (+2/+1) at 0.36 eV; (+1/−1) unsettled at 2.45 eV. That puts (+3/+2) 5.54 eV and (+2/+1) 5.43 eV below HSE06's conduction-band bottom. Not all of that study's levels are settled.", "At a charge of −1, it has 4 N at 2.09 Å, where B had 4 N at 1.56 Å. At a charge of +1, it has 4 N at 1.87 to 2.08 Å, where B had 4 N at 1.56 Å, and lies 0.4 Å off the site. At a charge of +2, with one unpaired electron and 68% of the atoms' spin on three N, it has 4 N at 2.05 to 2.10 Å, where B had 4 N at 1.56 Å. At a charge of +3, with four unpaired electrons and 74% of the atoms' spin on four N and one Ba, it has 4 N at 2.08 Å, where B had 4 N at 1.56 Å.", "The defect's own relaxation in DD-RSH-CAM gained 0.37 eV at +3, 0.25 eV at +2, 0.03 eV at +1 and 0.01 eV at −1.", "These further numbers aren't settled. A state at a charge of 0 isn't counted, since a carrier is held only weakly or loosely, and a distortion that wasn't calculated might trap it. If it is counted, then by DD-RSH-CAM's own states, at +3, +2, +1, 0 and −1, (+1/0) lies 2.14 eV above the valence-band top, and (0/−1) lies 2.87 eV above the valence-band top.", "The search can miss holes that are trapped on separate anions, and the hybrid was given a further start for them only where its notes say so, on one choice of atoms. So a state with several holes may lie lower than any here, by some tenths of an eV or more, which would move or add levels on the valence band's side."]}, "run_times": ["HSE06 single point, with a search for lower states, in our DFT code (128 atoms): 215 s on 8 vCPUs (AMD EPYC).", "HSE06 relaxation, with a search for lower states, in our DFT code, 8 runs (128 atoms): 81 to 1,542 s each on 8 vCPUs (AMD EPYC, Intel Xeon).", "HSE06 band edges of the host in our DFT code (2 atoms): 5 s on 16 vCPUs (AMD EPYC).", "DD-RSH-CAM single point, with a search for lower states, in our DFT code (128 atoms): 271 s on 8 vCPUs (AMD EPYC).", "DD-RSH-CAM relaxation, with a search for lower states, in our DFT code, 8 runs (128 atoms): 178 to 4,473 s each on 8 vCPUs (AMD EPYC, Intel Xeon).", "DD-RSH-CAM band edges of the host in our DFT code (2 atoms): 8 s on 16 vCPUs (AMD EPYC).", "HSE06 single point of a reference in our DFT code, 2 runs (1 to 12 atoms): 19 to 30 s each on 8 vCPUs (AMD EPYC).", "r²SCAN single point, with a search for lower states, in our DFT code, 5 runs (128 atoms): 38 to 122 s each on 8 vCPUs (AMD EPYC).", "r²SCAN single point of a reference in our DFT code, 2 runs (1 to 12 atoms): 3 to 4 s each on 8 vCPUs (AMD EPYC).", "G₀W₀ of the host in our DFT code (2 atoms): 7 s on 16 vCPUs (AMD EPYC).", "G₀W₀ of a doped supercell in our DFT code (128 atoms): 128 s on 16 vCPUs (Intel Xeon)."]}